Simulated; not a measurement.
{"formula": "TaFe4Cu", "space_group": "F-43m", "property": "relaxed structure and formation energy", "method": {"name": "r²SCAN", "program": "dft", "known_error": "On magnetic metals in our tests, it missed measured formation enthalpies by 0.08 eV per atom and volumes by 2% on average. Its competing phases and elements may have used any of our builds. Put on one zero, their energies agreed within 0.13 meV per atom in nine of ten, but about one magnetic run in fifty ended in another state."}, "notes": ["A learned potential took the relaxation's first steps, and DFT finished it. No distortion of lower symmetry was looked for, except any that an order of spins or orbitals brings, so the crystal may be unstable against one.", "The values with spin–orbit coupling rest on a further run, with no atom moved and the spins started along c. All the others leave it out.", "The hull is built from a list of measured and predicted phases of these elements, in the same method. Most of those were relaxed by a learned potential and then loosely by DFT, which in a few left the potential's cell as it was.", "In our tests the cohesive energies of 22 transition metals missed by 0.4 eV per atom on average, and a compound carries its elements' errors in proportion.", "The states at the Fermi level are averaged over about 0.1 eV.", "The formation energy is relative to bcc Ta, ferromagnetic bcc Fe and fcc Cu.", "Our list of phases has no other structure of this formula, so none was compared.", "r²SCAN puts the magnetic metals Cr, Fe and Co too low in energy beside many of their compounds, so one that has been made can seem unstable, most of all where that element is among its competing phases. In our tests, the formation energies of CoSb, Co₂P, Zr₂Co, HfCo₂, FeGe, FeSi and Cr₃Si lay about 0.1 to 0.2 eV per atom above measured ones, but those of Pt's alloys with Cr or Fe (CrPt₃, FePt, FePt₃ and Fe₃Pt) lay about as far below.", "The magnetic orders were compared without spin–orbit coupling, which is strong on Ta, and can change which is lowest.", "r²SCAN can give a metal moments that are too large, or that the real one lacks, and can choose the wrong order."], "structure": {"cell": {"a": 6.699}, "sites": [["Ta", "4a", 0, 0, 0], ["Fe", "16e", 0.6248, 0.6248, 0.6248], ["Cu", "4c", 0.25, 0.25, 0.25]], "relaxed_in": "r²SCAN", "before_relaxation": {"source": "a calculated one from the Alexandria database", "space_group": "F-43m", "cell": {"a": 6.667}, "sites": [["Ta", "4a", 0, 0, 0], ["Fe", "16e", 0.6238, 0.6238, 0.6238], ["Cu", "4c", 0.25, 0.25, 0.25]]}}, "values": {"formation_energy_eV_per_atom": 0.085, "energy_above_hull_meV_per_atom": 128, "cohesive_energy_eV_per_atom": 5.0, "band_gap_eV": 0.0, "states_at_fermi_level_per_eV_per_atom": 1.17, "unenhanced_sommerfeld_coefficient_mJ_per_K2_per_mol_of_atoms": 2.76, "density_g_per_cm3": 10.34, "volume_Å3_per_atom": 12.53, "magnetic_order": "ferrimagnetic", "kind_of_order_is_decided_in_this_method": true, "net_moment_μB_per_formula_unit": 7.56, "formation_energy_with_spin_orbit_eV_per_atom": 0.084, "band_gap_with_spin_orbit_eV": 0.0, "states_at_fermi_level_with_spin_orbit_per_eV_per_atom": 1.12, "dimensions_of_bonding": 3, "is_polar": false, "nearest_neighbours_Å": {"Fe–Fe": 2.37, "Fe–Cu": 2.78, "Ta–Fe": 2.78}, "neighbours": {"Ta": "12 Fe at 2.78 Å and 4 Cu at 2.90 Å", "Fe": "6 Fe at 2.37 Å, 3 Cu at 2.78 Å and 3 Ta at 2.78 Å [icosahedron]", "Cu": "12 Fe at 2.78 Å and 4 Ta at 2.90 Å"}, "lowest_mixture_of_other_formulas": [{"formula": "TaFe5", "space_group": "F-43m", "share_of_atoms": 0.667, "formation_energy_eV_per_atom": -0.043, "structure_is_from": "Alexandria"}, {"formula": "TaFe2", "space_group": "P6_3/mmc", "share_of_atoms": 0.167, "formation_energy_eV_per_atom": -0.083, "structure_is_from": "the Materials Project"}, {"formula": "Cu", "share_of_atoms": 0.167}], "energy_above_that_mixture_meV_per_atom": 128}, "run_times": {"relaxation_and_ground_state": ["The learned potential PET-OMat, first guess at the structure, which DFT may not use (6 atoms): 13 s on 4 vCPUs (AMD EPYC).", "r²SCAN single point, 2 runs (6 atoms, spin-polarised): 12 s (5×5×5 k-mesh) and 20 s (8×8×8 k-mesh, light settings) on 4 vCPUs (AMD EPYC).", "r²SCAN relaxation (6 atoms, 8×8×8 k-mesh, spin-polarised, 10 steps): 28 s on 4 vCPUs (AMD EPYC).", "r²SCAN relaxation (12 atoms, 256 k-points, spin-polarised, 8 steps): 36 s on 16 vCPUs (AMD EPYC).", "r²SCAN single point, 13 runs: from 6 s (6 atoms, 9×9×9 k-mesh, light settings) to 53 s (12 atoms, 432 k-points, spin-polarised, light settings) on 4 vCPUs (AMD EPYC), summing to 5.5 min.", "r²SCAN single point, 6 runs (12 atoms, spin-polarised): from 15 s (432 k-points, light settings) to 32 s (576 k-points) on 16 vCPUs (AMD EPYC), summing to 2.2 min.", "r²SCAN single point with band energies (6 atoms, 11×11×11 k-mesh, bands at 108 k-points, spin-polarised): 37 s on 4 vCPUs (AMD EPYC).", "r²SCAN single point with density of states (6 atoms, 6×6×6 k-mesh, 12×12×12 k-mesh for the density of states, spin-polarised): 19 s on 4 vCPUs (AMD EPYC).", "r²SCAN+SOC single point with density of states (6 atoms, 6×6×6 k-mesh, 12×12×12 k-mesh for the density of states): 27 s on 16 vCPUs (AMD EPYC).", "Together these used 82 vCPU-minutes."]}}